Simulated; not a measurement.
{"formula": "EuGe2", "space_group": "Cmmm", "property": "surface energy and work function", "of": {"face": "(1 1 1)", "termination": "Ge, with Eu at 0.50 Å beneath it as cut"}, "method": {"name": "r²SCAN on a slab", "program": "dft", "known_error": "In our r²SCAN tests on four faces of Fe and Ni, work functions were 0.25 to 1.0 eV too low, and Fe's mean surface energy matched measurement; other magnets' are untested."}, "notes": ["The slab was started in the crystal's magnetic order, and no other was tried at the face.", "The surface stress is rough: in our test on one face of a metal, it went from 0.8 to 1.9 N/m with the mesh and the thickness.", "The moments are sizes, for each element's outermost atoms, however deep those lie. Each is within a sphere whose radius is about 0.4 of its atom's shortest bond, so a change in that bond at the face changes the value by that alone.", "The cut breaks 24.3 Eu–Ge (3.19 to 3.37 Å) and 4.1 Ge–Ge (2.54 Å) bonds per nm², for the two new faces together.", "The slab is bare and stoichiometric. A learned potential (PET-OMat) chose its cut and starting positions, from which r²SCAN relaxed it, with its middle held. A reconstruction may have been missed, and no other thickness was tried.", "The remaining notes are on the crystal's structure and ground state.", "r²SCAN puts Eu's filled 4f levels too high, which narrows the gap of a compound of divalent Eu or closes it, and its volume can be 5% too small.", "r²SCAN can choose the wrong magnetic order in a metal."], "values": {"surface_energy_J_per_m2": 0.55, "work_function_eV": 3.86, "tensile_surface_stress_averaged_over_directions_N_per_m": 1.6, "outer_atoms_move_out_from_slab_middle_A": {"Ge": -0.08}, "moment_within_spheres_of_topmost_atoms_μB": {"Eu": 6.81}, "their_moment_within_spheres_in_the_crystal_μB": {"Eu": 6.79}}, "structure": {"cell": {"a": 4.565, "b": 7.216, "c": 4.297}, "sites": [["Eu", "2a", 0, 0, 0], ["Ge", "4j", 0, 0.3275, 0.5]], "relaxed_in": "r²SCAN", "starting_structure": "a calculated one from the Materials Project", "slab": {"atoms": 24, "thickness_A": 11.5, "surface_cell": {"a": 6.27, "b": 8.4, "gamma": 69.5}}}, "ground_state": {"method": "r²SCAN", "program": "dft", "energy_above_hull_meV_per_atom": 54, "magnetic_order": "antiferromagnetic"}, "notes_on_the_results": {"notes": ["The remaining notes are on the crystal's structure and ground state.", "The crystal's relaxation began in space group P-3m1 with 3 atoms in the primitive cell, and didn't keep that symmetry.", "The crystal lies 54 meV per atom above another structure of this formula, one from the Materials Project in space group P-3m1."]}, "run_times": {"this_property": ["The learned potential PET-OMat, first guess at the structure, which DFT may not use (6 atoms): 14 s on 4 vCPUs (AMD EPYC).", "The learned potential PET-OMat, screening and relaxations of candidate slabs, 3 runs (at most 96 atoms): from 25 s (1 face) to 2.3 min (13 faces) on 16 vCPUs (AMD EPYC), summing to 3.6 min.", "r²SCAN relaxation in a fixed cell, 5 runs (spin-polarised, cell with vacuum): from 32 s (18 atoms, 45 k-points, 5 steps) to 4.4 min (18 atoms, 45 k-points, 6 steps) on 16 vCPUs, summing to 10 min.", "r²SCAN single point, 9 runs (spin-polarised): from 12 s (6 atoms, 1,536 k-points) to 3.3 min (36 atoms, 48 k-points, cell with vacuum) on 16 vCPUs, summing to 8.8 min.", "Together these used 6.0 vCPU-hours.", "These runs were for 5 cuts of its faces together."]}}